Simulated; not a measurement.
{"material": "amorphous SiO₂/largely crystalline HfO₂ with an oxide layer of 50% Ti and 50% U", "family": "dipole layers between amorphous silica and largely crystalline hafnia", "design": {"dopant": "U", "codopant": "Ti", "share": 50}, "added_cations_1e14_per_cm2": {"Ti": 3.63, "U": 3.63}, "method": "Learned potentials made this structure. NEP89 quenched the two films, and PET-MAD relaxed them, and then, with every mass set to 25 u, melted the middle of the stack at 5000 K, held it at 3200 K for 4.5 ps, cooled it to 1400 K in 9 ps and then to 100 K, and relaxed it. r²SCAN at 500 eV (PAW, Γ point, dipole correction) then relaxed it for up to 12 steps, towards 0.12 eV/Å. Atoms tagged 0 stayed where the potentials put them, and those tagged 2 moved as one body. The undoped stacks' and crystalline oxides' values were calculated beforehand in the DFT code, with the same PAW files. A threshold shift is the vacuum step of a blank, which is the same stack with a layer of HfO₂, less this stack's.", "check_against_measurements": "This method missed its check: for six elements, differences between mean shifts were 0.32 V off, where 0.25 was allowed and predicting no change gives 0.44. That supports a large change's direction, and not its size. The other quantities are unchecked. Measured with Ti alone, in other stacks: about +0.25 V for 1 nm of its oxide (Maeng et al., Applied Physics Letters 96, 082905, 2010). No measured shift was compared for U.", "limits": "There is no silicon channel, gate metal or fixed charge, and the layer was put at the interface by hand. The potentials have no explicit long-range electrostatics. PET-MAD's energies favour large dipoles more than r²SCAN's do, so it probably exaggerates differences between layers. The slab's free faces can set its gap. The melt's height is fixed by an assumed volume for each oxide, which the added thickness mostly repeats.", "note": "This is one small glass. Its step scatters from glass to glass by 0.6 to 1.2 V, depending on the layer, so only the mean of many is a prediction. A state's shares are as the DFT code divides it among the atoms, and another division would give other shares.", "zero_of_the_shifts": "The blank only adds HfO₂ to HfO₂, which should shift nothing, yet its vacuum step lies 0.26 ± 0.05 V from that of the stack with no layer, for an unknown cause. So the zero of these shifts is unsure by about that much, and those from the blank were mostly more negative than the measured ones. This layer's mean shift is negative from the blank and positive from the stack with no layer, so the calculation doesn't show which way it moves a threshold.", "threshold_shift_of_all_cells_V": {"mean": -0.193, "standard_error": 0.068, "cells": 116, "mean_from_the_stack_with_no_layer": 0.072}, "left_out_of_the_mean_because": "the gap was under 0.2 eV", "r2SCAN": {"vacuum_step_hafnia_less_silica_eV": 0.911, "slab_gap_eV": 0.044, "highest_filled_state_shares": {"O": 0.96, "Si": 0.0, "Hf": 0.04, "Ti": 0.0, "U": 0.0}, "lowest_empty_state_shares": {"O": 0.08, "Si": 0.0, "Hf": 0.0, "Ti": 0.0, "U": 0.92}, "threshold_shift_V": -2.588, "largest_force_left_eV_per_angstrom": 0.115, "dopants": {"Ti": {"effective_coordination_number": 4.31, "oxygen_bond_angstrom": 1.861, "share_of_its_oxygens_on_Si": 0.41, "share_of_its_oxygens_on_Hf": 0.35}, "U": {"effective_coordination_number": 3.95, "oxygen_bond_angstrom": 1.979, "share_of_its_oxygens_on_Si": 0.18, "share_of_its_oxygens_on_Hf": 0.41}}, "Si_O_Si_bridges": 43, "oxygens_on_one_Si": 10, "O_O_bonds": 0}, "structure_from_the_learned_potentials": {"cell_angstrom": [10.5, 10.5, 30.0], "elements": "O O O O Si O O Si Si Si O O Si O O O O Si Si O O O O O Si Si O Si O O O O O Si Si Si O Si Si Si Si O O O O O O Si O O O O O O O O O O Si Si Si O O Si O O Si O O O Si O O O Hf O O Hf O O O Hf O O Hf O Hf Hf O O O O Hf Hf Hf O O O Hf Hf O O O O O O O Hf Hf Hf Hf O O Hf Hf O O O O Hf O O Hf Hf O Hf O Hf O O O Hf O O O O O O Hf O O O O O Ti U O O O O O O U O O Ti O U Ti O O U O O O O O O O O Ti O", "tags": "0100101111100111011011101001101010000000011100100110101000010000011011102121121212222122211211122112222222111111122211111211211212121212222212111111111111111111111111111111", "positions_angstrom": [[6.782, 2.084, 7.592], [9.214, 8.899, 10.708], [2.41, 1.189, 8.39], [6.141, 0.869, 5.353], [1.627, 5.845, 12.014], [6.708, 7.78, 6.621], [4.878, 7.724, 12.066], [9.642, 10.265, 11.51], [10.103, 5.025, 9.858], [6.338, 8.435, 12.108], [2.314, 1.537, 10.828], [4.824, 8.987, 5.474], [7.979, 6.825, 7.039], [2.358, 8.87, 13.603], [4.876, 6.077, 9.914], [0.91, 4.993, 10.814], [10.348, 5.186, 8.274], [2.692, 0.36, 9.764], [8.462, 7.665, 10.004], [9.706, 1.882, 7.995], [8.818, 4.847, 13.108], [5.999, 9.799, 16.965], [9.088, 6.209, 10.457], [5.014, 4.557, 7.79], [5.329, 0.601, 11.059], [10.426, 5.354, 6.659], [1.465, 5.712, 6.207], [3.391, 2.632, 11.381], [2.022, 9.41, 9.482], [2.702, 5.34, 8.485], [9.153, 3.761, 10.217], [10.083, 3.88, 6.103], [7.336, 0.276, 15.066], [9.359, 0.531, 8.829], [7.016, 2.098, 5.98], [4.957, 0.007, 6.081], [5.346, 5.989, 5.531], [6.513, 0.741, 8.449], [1.21, 9.049, 8.113], [5.143, 7.518, 6.141], [9.977, 2.309, 6.448], [7.038, 7.709, 10.782], [0.666, 9.995, 11.958], [1.315, 5.336, 13.541], [9.336, 6.486, 6.164], [7.905, 10.429, 8.468], [4.165, 10.369, 10.21], [2.366, 6.455, 7.358], [0.948, 1.643, 6.114], [6.179, 10.018, 11.853], [6.244, 1.29, 9.919], [7.331, 5.355, 7.228], [1.237, 7.376, 11.711], [8.602, 1.874, 5.64], [3.879, 3.644, 10.157], [1.222, 7.476, 7.903], [6.362, 3.542, 5.579], [3.753, 7.246, 7.004], [2.174, 0.802, 6.794], [4.701, 6.222, 11.54], [5.979, 4.816, 6.509], [10.334, 9.829, 8.388], [5.356, 10.391, 7.678], [4.13, 4.898, 9.106], [1.809, 9.721, 6.765], [3.226, 5.727, 11.881], [8.666, 0.777, 14.288], [3.577, 0.885, 5.973], [9.554, 0.91, 10.376], [5.872, 5.255, 12.143], [1.053, 8.617, 12.729], [8.545, 7.534, 8.359], [7.592, 5.425, 22.821], [0.632, 9.11, 19.764], [2.34, 6.544, 23.117], [2.384, 6.643, 21.012], [8.43, 9.509, 19.763], [9.342, 1.292, 23.119], [5.781, 2.608, 16.072], [7.59, 7.951, 22.629], [0.482, 2.434, 19.057], [4.09, 3.96, 24.217], [4.082, 2.704, 22.634], [5.84, 7.917, 24.58], [2.34, 1.295, 23.119], [8.395, 8.396, 16.076], [5.842, 6.543, 23.112], [4.089, 9.209, 24.215], [2.343, 5.11, 24.647], [9.247, 1.338, 20.914], [3.465, 8.454, 16.658], [0.587, 7.95, 22.631], [7.332, 8.013, 20.456], [1.766, 8.81, 17.958], [4.074, 5.834, 20.328], [5.843, 5.108, 24.641], [0.588, 2.701, 22.636], [5.628, 9.238, 19.934], [6.725, 1.132, 17.012], [5.841, 1.293, 23.117], [9.341, 2.665, 24.589], [2.338, 7.917, 24.587], [5.84, 10.357, 24.644], [2.341, 10.359, 24.645], [4.09, 0.178, 22.825], [7.59, 2.701, 22.633], [4.135, 6.639, 18.58], [7.899, 6.643, 16.938], [7.414, 1.903, 20.158], [1.663, 3.1, 20.547], [4.264, 0.576, 19.892], [8.744, 0.277, 12.743], [7.884, 3.712, 19.733], [0.59, 9.206, 24.216], [7.591, 9.205, 24.214], [9.341, 10.356, 24.646], [0.46, 4.794, 20.16], [5.705, 1.444, 18.696], [5.861, 6.513, 20.999], [9.907, 0.197, 19.387], [6.922, 7.37, 18.569], [7.591, 0.176, 22.827], [5.076, 8.342, 18.128], [9.584, 4.16, 18.872], [9.34, 7.914, 24.583], [0.533, 7.049, 20.275], [5.631, 4.477, 18.045], [7.592, 3.959, 24.214], [5.756, 1.308, 21.092], [9.34, 5.108, 24.643], [0.67, 0.195, 17.678], [0.591, 3.957, 24.22], [3.288, 4.036, 20.086], [5.84, 2.668, 24.585], [7.434, 4.916, 15.928], [0.591, 0.174, 22.826], [0.593, 5.423, 22.827], [2.339, 2.668, 24.591], [9.343, 6.542, 23.114], [4.082, 7.953, 22.631], [8.326, 1.293, 18.301], [4.09, 5.427, 22.826], [3.423, 9.557, 18.876], [9.135, 6.917, 20.926], [10.009, 8.803, 15.264], [7.63, 4.295, 11.568], [4.831, 9.459, 14.58], [1.236, 7.019, 18.44], [1.08, 8.654, 16.024], [4.688, 1.798, 11.907], [10.014, 3.521, 16.932], [9.946, 0.13, 15.045], [1.63, 1.986, 16.979], [2.538, 1.288, 20.929], [8.724, 2.404, 14.526], [6.416, 8.862, 15.217], [5.961, 7.289, 16.173], [5.1, 4.547, 16.341], [3.123, 9.436, 15.173], [7.055, 8.238, 13.529], [4.314, 4.827, 14.654], [9.405, 4.251, 15.078], [0.912, 3.005, 14.832], [10.222, 8.222, 13.58], [2.624, 0.648, 15.774], [2.851, 3.62, 16.271], [2.949, 1.752, 18.355], [9.747, 6.044, 15.583], [7.264, 2.634, 12.154], [2.812, 3.244, 12.749], [2.35, 3.978, 14.324], [9.18, 5.944, 18.25]]}, "structure_after_r2SCAN": {"cell_angstrom": [10.5, 10.5, 30.0], "elements": "O O O O Si O O Si Si Si O O Si O O O O Si Si O O O O O Si Si O Si O O O O O Si Si Si O Si Si Si Si O O O O O O Si O O O O O O O O O O Si Si Si O O Si O O Si O O O Si O O O Hf O O Hf O O O Hf O O Hf O Hf Hf O O O O Hf Hf Hf O O O Hf Hf O O O O O O O Hf Hf Hf Hf O O Hf Hf O O O O Hf O O Hf Hf O Hf O Hf O O O Hf O O O O O O Hf O O O O O Ti U O O O O O O U O O Ti O U Ti O O U O O O O O O O O Ti O", "tags": "0100101111100111011011101001101010000000011100100110101000010000011011102121121212222122211211122112222222111111122211111211211212121212222212111111111111111111111111111111", "positions_angstrom": [[6.782, 2.084, 7.592], [9.142, 8.949, 10.686], [2.41, 1.189, 8.39], [6.141, 0.869, 5.353], [1.574, 5.832, 11.98], [6.708, 7.78, 6.621], [4.834, 7.773, 11.981], [9.608, 10.294, 11.508], [10.108, 4.998, 9.851], [6.321, 8.414, 12.096], [2.301, 1.521, 10.828], [4.824, 8.987, 5.474], [7.979, 6.825, 7.039], [2.267, 8.704, 13.583], [4.942, 6.021, 9.933], [0.902, 4.913, 10.803], [10.348, 5.186, 8.274], [2.689, 0.354, 9.765], [8.476, 7.673, 10.004], [9.706, 1.882, 7.995], [8.703, 4.88, 12.999], [5.917, 9.722, 16.925], [9.172, 6.251, 10.437], [5.014, 4.557, 7.79], [5.322, 0.59, 11.046], [10.426, 5.354, 6.659], [1.465, 5.712, 6.207], [3.38, 2.618, 11.378], [2.021, 9.403, 9.478], [2.702, 5.34, 8.485], [9.063, 3.812, 10.201], [10.083, 3.88, 6.103], [7.227, 0.211, 15.018], [9.359, 0.531, 8.829], [7.016, 2.098, 5.98], [4.957, 0.007, 6.081], [5.346, 5.989, 5.531], [6.513, 0.741, 8.449], [1.21, 9.049, 8.113], [5.143, 7.518, 6.141], [9.977, 2.309, 6.448], [7.07, 7.576, 10.829], [0.616, 9.965, 11.969], [1.302, 5.358, 13.515], [9.336, 6.486, 6.164], [7.905, 10.429, 8.468], [4.16, 10.356, 10.196], [2.366, 6.455, 7.358], [0.948, 1.643, 6.114], [6.215, 9.987, 11.768], [6.22, 1.295, 9.906], [7.331, 5.355, 7.228], [1.096, 7.335, 11.656], [8.602, 1.874, 5.64], [3.874, 3.625, 10.14], [1.222, 7.476, 7.903], [6.362, 3.542, 5.579], [3.753, 7.246, 7.004], [2.174, 0.802, 6.794], [4.651, 6.247, 11.549], [5.979, 4.816, 6.509], [10.334, 9.829, 8.388], [5.356, 10.391, 7.678], [4.13, 4.898, 9.106], [1.809, 9.721, 6.765], [3.162, 5.775, 11.777], [8.544, 0.748, 14.258], [3.577, 0.885, 5.973], [9.575, 0.932, 10.366], [5.758, 5.305, 12.279], [0.944, 8.552, 12.716], [8.545, 7.534, 8.359], [7.445, 5.382, 22.759], [0.436, 8.996, 19.663], [2.194, 6.501, 23.056], [2.238, 6.575, 20.943], [8.245, 9.583, 19.82], [9.196, 1.25, 23.057], [5.674, 2.576, 16.053], [7.443, 7.908, 22.567], [0.537, 2.472, 18.905], [3.944, 3.918, 24.156], [3.935, 2.661, 22.573], [5.694, 7.874, 24.519], [2.193, 1.252, 23.057], [8.315, 8.326, 16.07], [5.696, 6.5, 23.051], [3.943, 9.167, 24.154], [2.196, 5.067, 24.586], [9.213, 1.375, 20.831], [3.363, 8.482, 16.641], [0.441, 7.908, 22.57], [7.202, 7.971, 20.446], [1.644, 8.7, 17.945], [3.935, 5.781, 20.298], [5.697, 5.066, 24.58], [0.442, 2.658, 22.575], [5.51, 9.206, 19.901], [6.638, 1.068, 16.997], [5.695, 1.25, 23.056], [9.195, 2.622, 24.528], [2.191, 7.874, 24.525], [5.694, 10.314, 24.582], [2.195, 10.316, 24.584], [3.943, 0.135, 22.764], [7.443, 2.658, 22.572], [4.058, 6.548, 18.517], [7.775, 6.587, 16.918], [7.283, 1.773, 20.135], [1.482, 3.118, 20.586], [4.11, 0.507, 19.872], [8.664, 0.304, 12.701], [7.699, 3.572, 19.631], [0.444, 9.163, 24.155], [7.445, 9.162, 24.153], [9.195, 10.313, 24.584], [0.21, 4.722, 20.138], [5.629, 1.332, 18.652], [5.726, 6.483, 20.928], [9.784, 0.142, 19.364], [6.839, 7.367, 18.516], [7.445, 0.133, 22.766], [4.956, 8.293, 18.138], [9.408, 4.025, 18.809], [9.193, 7.871, 24.522], [0.382, 6.944, 20.222], [5.586, 4.416, 17.989], [7.446, 3.916, 24.152], [5.581, 1.289, 21.03], [9.193, 5.065, 24.582], [0.597, 0.16, 17.639], [0.445, 3.915, 24.159], [3.105, 4.001, 20.053], [5.693, 2.626, 24.524], [7.315, 4.854, 15.848], [0.445, 0.132, 22.764], [0.446, 5.38, 22.766], [2.193, 2.625, 24.529], [9.196, 6.499, 23.053], [3.936, 7.91, 22.57], [8.277, 1.224, 18.212], [3.943, 5.384, 22.765], [3.269, 9.406, 18.939], [8.979, 6.9, 20.845], [9.893, 8.802, 15.248], [7.527, 4.573, 11.444], [4.725, 9.429, 14.518], [1.13, 6.905, 18.389], [0.955, 8.597, 16.003], [4.664, 1.764, 11.915], [9.771, 3.398, 16.837], [9.834, 0.135, 15.026], [1.536, 1.889, 16.936], [2.366, 1.278, 20.813], [8.522, 2.376, 14.438], [6.284, 8.813, 15.209], [5.858, 7.217, 16.102], [4.983, 4.489, 16.32], [3.015, 9.388, 15.124], [7.001, 8.201, 13.518], [4.177, 4.788, 14.642], [9.251, 4.18, 15.027], [0.776, 3.048, 14.775], [10.1, 8.202, 13.558], [2.435, 0.609, 15.592], [2.752, 3.526, 16.251], [2.96, 1.522, 18.156], [9.648, 5.93, 15.548], [7.128, 2.9, 11.938], [2.77, 3.264, 12.711], [2.264, 3.959, 14.306], [9.031, 5.802, 18.189]]}, "run_times": ["melt and quench of 2 cells with the learned potential PET-MAD, 64 runs (172 atoms): 2,239 to 7,518 s each on 4 vCPUs (AMD EPYC, Intel Xeon).", "r²SCAN relaxation, 127 runs (172 atoms): 419 to 7,161 s each on 16 vCPUs (AMD EPYC, Intel Xeon).", "HSE06 single point, 3 runs (172 atoms): 728 to 854 s each on 16 vCPUs (AMD EPYC)."]}